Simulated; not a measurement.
{"formula": "Rb2AgHgF6", "space_group": "Fm-3m", "property": "electric field gradients and quadrupole couplings", "method": {"name": "r²SCAN", "program": "dft", "known_error": "In our tests on 74 crystals, none a known magnet or with a U, 83 quadrupole couplings lay typically 10% from the measured ones, but small ones can be far off, and in four salts with nearly degenerate d orbitals Fe's Mössbauer splittings were mostly 1.6 to 3 times too large."}, "notes": ["The gradients are for atoms at rest. Vzz is the tensor's principal value of largest size. A coupling is the size of eQVzz/h, for the isotope's tabulated quadrupole moment Q (Stone, IAEA, INDC(NDS)-0833, 2021).", "Spin–orbit coupling is left out, which can move the gradients at and beside Hg. In our tests it moved some heavy elements' by next to nothing, and Bi's in Bi₂Se₃ by over half.", "The gradients are those of the magnetic state, whose order, uneven filling of the orbitals or slight distortion can give a site a gradient or an asymmetry that the structure's symmetry forbids. Where it makes a site's atoms differ, the largest is given. An NQR line leaves out the hyperfine field of that order, which would split it.", "The remaining notes are on the crystal's structure and ground state.", "Without a U, r²SCAN can turn an insulating oxide or halide with moments into a metal.", "r²SCAN can give a metal moments that are too large, or that the real one lacks, and can choose the wrong order."], "caution": "Some of these results are doubtful; see the notes after them.", "values": {"sites": {"Rb": {"Vzz_1e21_V_per_m2": 0.01}, "Ag": {"Vzz_1e21_V_per_m2": 0.04}, "Hg": {"Vzz_1e21_V_per_m2": null}, "F": {"Vzz_1e21_V_per_m2": 13.2, "asymmetry": 0.0, "Vzz_axis": "along ⟨100⟩ (along its bonds to Ag and Hg)"}}}, "structure": {"cell": {"a": 8.895}, "sites": [["Rb", "8c", 0.25, 0.25, 0.25], ["Ag", "4a", 0, 0, 0], ["Hg", "4b", 0.5, 0.5, 0.5], ["F", "24e", 0.2475, 0, 0]], "relaxed_in": "r²SCAN", "starting_structure": "a calculated one from the Open Quantum Materials Database"}, "ground_state": {"method": "r²SCAN", "program": "dft", "energy_above_hull_meV_per_atom": 24, "magnetic_order": "antiferromagnetic"}, "notes_on_the_results": {"notes": ["In 10²¹ V/m², Vzz comes out as −0.76 (asymmetry 0.00) at Hg. That isn't given as a value, since this run lacks the harder PAW data that we use for that element.", "Among the atoms of F, Vzz lies along 3 different directions.", "By Löwdin's projections, F's p orbital along the axis of Vzz holds 1.79 electrons, and the two across it 1.97 each on average. These counts move charge from anions to cations, so they compare only between sites with like neighbours, and to about 0.03 electron. In our tests an imbalance of under 0.2 electron followed the gradient poorly.", "At Rb and Ag, a coarser mesh of k-points may change the gradient by up to a quarter, or by 0.04 × 10²¹ V/m² where it is small.", "At Rb the asymmetry comes out as 0.00, and 87Rb's coupling and highest NQR line as 0.048 and 0.024 MHz. Only Vzz is given as a value, and it shows only that the gradient is near zero, since in a metal so small a one may be mostly the k-mesh's noise.", "At Ag the asymmetry comes out as 0.00. Only Vzz is given as a value, and it shows only that the gradient is near zero, since in a metal so small a one may be mostly the k-mesh's noise.", "The remaining notes are on the crystal's structure and ground state.", "The Ag ions lie on a symmetry axis and, by a rough count from the net moment, may have their d level partly filled. Uniform strains that split it led to no clearly lower state, but no run started from a Jahn–Teller distortion that alternates from ion to ion. So r²SCAN could have missed a gap that needs such a distortion, or an order of the orbitals or charges."]}, "run_times": {"this_property": ["r²SCAN single point with electric field gradients, 2 runs (20 atoms, spin-polarised): 22 s (256 k-points) and 27 s (500 k-points) on 16 vCPUs (Intel Xeon).", "r²SCAN single point (20 atoms, 256 k-points, spin-polarised): 23 s on 16 vCPUs (Intel Xeon).", "Together these used 19 vCPU-minutes."]}}